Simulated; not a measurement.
{"formula": "BaZrO3", "space_group": "Pm-3m", "property": "the band gap in the modified Becke–Johnson potential, a semilocal stand-in for a hybrid", "method": {"name": "the mBJ potential, starting from the crystal as relaxed in r²SCAN", "program": "VASP 6.6.1", "run_in": "mBJ", "in_general": "Tran and Blaha's potential (2009) is made for gaps. It is self-consistent on the ground state's structure and magnetic order, without spin–orbit coupling. In our tests against measured gaps, it erred by 0.2 eV without bias for 29 common s–p semiconductors, where r²SCAN was 0.55 too low. mBJ averaged 0.7 too low for wide-gap insulators, 0.4 for empty d shells and 1.3 for copper(I). Open d shells can be far off. VASP gives the potential and its levels, and our own scripts find the band edges.", "caveats": ["The authors of mBJ fitted its two parameters to the measured band gaps of 23 solids, and this crystal may have been among them."]}, "structure": {"cell": {"a": 4.205}, "sites": [["Ba", "1a", 0, 0, 0], ["Zr", "1b", 0.5, 0.5, 0.5], ["O", "3c", 0, 0.5, 0.5]], "relaxed_in": "r²SCAN", "starting_structure": "a measured one from the Crystallography Open Database"}, "values": {"band_gap_in_mBJ_in_eV": 4.15, "excess_of_the_least_direct_gap_over_the_band_gap_in_mBJ_in_eV": 0.29}, "notes_on_the_results": {"notes": ["Band gap in mBJ, by VASP, on the structure that r²SCAN gave: 4.15 eV, indirect, from R to Γ. The least direct gap is 4.45 eV, at Γ.", "The potential's strength c, which follows from the cell's mean of |∇ρ|/ρ, is 1.37. Becke and Johnson's own potential has c = 1.", "Band gap in r²SCAN itself, by our DFT code in the ground state: 3.73 eV, indirect, from R to Γ."]}, "run_times": {"this_calculation": ["VASP, mBJ ground state and band-edge search (5 atoms, 128 k-points): 71 s on 16 vCPUs (AMD EPYC)."]}}